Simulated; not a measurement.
{"material": "amorphous Ga₀.₉Y₀.₁O₁.₅ on monolayer WSe₂", "family": "amorphous insulators on monolayer channels", "design": {"channel": "WSe2", "host": "Ga", "guest": "Y", "share": 0.1, "nitrogen": 0}, "what": "one cell of amorphous Ga₀.₉Y₀.₁O₁.₅", "formula": "Ga43Y5O72", "method": "Quenched from the melt with the learned potential PET-MAD, which also gave the vibrations, and relaxed with its cell in r²SCAN (our DFT code). The gap with vibrations is from one snapshot, so its difference from the gap at rest is noisy. A gap is at Γ. It passes over one filled level for every 20 anions, and up to as many empty ones that are spread over fewer than ten atoms. The optical permittivity is from r²SCAN in VASP.", "check_against_measurements": {"summary": "This method failed its check, against 20 barriers for holes by photoemission on MoS₂ and WS₂ of one or more layers. A change of insulator was 1.31 eV off (root mean square), where 0.5 was allowed and predicting no change gives 1.28. The values were 1.0 eV off, and the worst, one each of TiO₂ and ZnO, 2.5 eV. Three changes of channel on silica were 0.95 eV off, against 0.57. Six conduction edges by internal photoemission were from 0.4 eV too low to 1.4 eV too high. These figures are from before hydrogen was tethered to the anions in the melt. The channel's gap, which the barrier for electrons subtracts, is unchecked, as are the density, the permittivity and the bonds.", "properties": {}}, "caveats": ["By our own rule, a cell is partly crystallised if its cations' strongest Bragg peak is over half a perfect crystal's. Glassy ones have 0.15 to 0.4 of it, and some lie between.", "The hybrid's gaps of these glasses can miss those of real films by about 2 eV either way. Silica's is 9.9 eV against a measured 8.9 (Afanas'ev and Stesmans, 2000)."], "quench_ps": 13.8, "partly_crystallised": false, "density_g_cm3": 4.947, "optical_permittivity_zz": 3.428, "gap_ev": {"r2scan": 2.781, "hse06": 3.914, "dielectric_dependent_pbe0": 5.066, "dielectric_dependent_pbe0_with_vibrations": 5.004}, "cations": {"Ga": {"anions_around": 4.465, "median_bond_angstrom": 1.881}, "Y": {"anions_around": 6.4, "median_bond_angstrom": 2.296}}, "largest_force_left_ev_angstrom": 0.063, "structure_from_learned_potential": {"lattice_angstrom": [[11.583, 0.0, 0.0], [0.0, 11.583, 0.0], [0.0, 0.0, 11.583]], "sites_fractional": [["O", 0.3412, 0.1285, 0.6156], ["O", 0.8183, 0.6781, 0.2], ["O", 0.3305, 0.0347, 0.1968], ["O", 0.7063, 0.2145, 0.955], ["O", 0.4138, 0.4908, 0.2278], ["O", 0.8067, 0.7705, 0.4233], ["O", 0.8263, 0.7019, 0.9573], ["Ga", 0.4292, 0.8058, 0.4357], ["Y", 0.0427, 0.1767, 0.8048], ["O", 0.9855, 0.305, 0.4662], ["O", 0.0945, 0.7277, 0.4499], ["O", 0.7714, 0.3567, 0.3648], ["O", 0.1883, 0.3004, 0.763], ["O", 0.464, 0.9708, 0.4163], ["Ga", 0.7072, 0.4712, 0.4554], ["O", 0.2697, 0.8542, 0.4952], ["Ga", 0.6778, 0.7869, 0.5414], ["Ga", 0.0266, 0.0432, 0.4961], ["Y", 0.4714, 0.7828, 0.7559], ["Y", 0.8241, 0.4765, 0.2149], ["O", 0.56, 0.4314, 0.5065], ["Ga", 0.9405, 0.6804, 0.4468], ["Ga", 0.3244, 0.8773, 0.1589], ["Ga", 0.1576, 0.6324, 0.0171], ["Ga", 0.0788, 0.5316, 0.2439], ["Y", 0.0179, 0.2476, 0.1082], ["Ga", 0.311, 0.3914, 0.1396], ["O", 0.0793, 0.1376, 0.6163], ["O", 0.2172, 0.5419, 0.142], ["Ga", 0.6733, 0.3579, 0.0107], ["Ga", 0.2259, 0.1445, 0.2631], ["Ga", 0.9051, 0.7389, 0.0893], ["O", 0.8982, 0.2814, 0.7393], ["O", 0.752, 0.0869, 0.727], ["Ga", 0.33, 0.5982, 0.3115], ["Y", 0.7555, 0.0713, 0.1052], ["Ga", 0.5114, 0.5844, 0.5595], ["O", 0.5649, 0.1607, 0.5397], ["O", 0.0617, 0.3072, 0.9415], ["O", 0.5833, 0.8041, 0.3557], ["Ga", 0.6123, 0.9657, 0.3412], ["O", 0.6659, 0.5631, 0.325], ["Ga", 0.9653, 0.9689, 0.9426], ["O", 0.9181, 0.113, 0.9754], ["O", 0.2063, 0.7729, 0.9702], ["Ga", 0.8224, 0.5515, 0.9058], ["O", 0.8606, 0.1951, 0.2094], ["O", 0.3096, 0.3896, 0.9753], ["O", 0.9208, 0.5639, 0.7847], ["Ga", 0.1827, 0.4937, 0.5245], ["Ga", 0.1774, 0.3956, 0.8898], ["O", 0.5889, 0.6816, 0.1479], ["Ga", 0.0683, 0.5875, 0.73], ["Ga", 0.3924, 0.045, 0.75], ["O", 0.9956, 0.4079, 0.1957], ["O", 0.9328, 0.6768, 0.6068], ["O", 0.812, 0.442, 0.0133], ["O", 0.7545, 0.7802, 0.6957], ["Ga", 0.575, 0.8033, 0.0433], ["O", 0.2126, 0.6116, 0.633], ["O", 0.5913, 0.0758, 0.2207], ["Ga", 0.7452, 0.819, 0.8753], ["Ga", 0.5632, 0.5308, 0.1993], ["O", 0.9534, 0.562, 0.3488], ["O", 0.4329, 0.8639, 0.0526], ["O", 0.7014, 0.5502, 0.8], ["O", 0.5405, 0.3962, 0.9262], ["Ga", 0.0435, 0.9541, 0.2], ["Ga", 0.183, 0.8621, 0.8448], ["O", 0.0941, 0.7841, 0.7249], ["O", 0.8132, 0.4658, 0.5758], ["O", 0.104, 0.9964, 0.8713], ["O", 0.5944, 0.762, 0.8882], ["O", 0.2053, 0.2893, 0.1972], ["Ga", 0.794, 0.5977, 0.6716], ["O", 0.058, 0.4622, 0.6227], ["O", 0.1522, 0.1183, 0.4058], ["Ga", 0.5643, 0.4629, 0.7828], ["O", 0.1691, 0.8542, 0.2028], ["Ga", 0.3117, 0.2787, 0.6734], ["O", 0.0275, 0.6411, 0.11], ["O", 0.8882, 0.8861, 0.832], ["Ga", 0.1775, 0.7596, 0.5862], ["O", 0.3845, 0.1683, 0.846], ["O", 0.5154, 0.7782, 0.5746], ["O", 0.8825, 0.0962, 0.4406], ["Ga", 0.129, 0.2425, 0.5029], ["O", 0.1014, 0.0914, 0.168], ["Ga", 0.452, 0.143, 0.2086], ["O", 0.2469, 0.3439, 0.5316], ["O", 0.6579, 0.3319, 0.7233], ["Ga", 0.1758, 0.8293, 0.3601], ["O", 0.3786, 0.1932, 0.3463], ["Ga", 0.5596, 0.3053, 0.6023], ["O", 0.7037, 0.9037, 0.0171], ["O", 0.4414, 0.3587, 0.6963], ["O", 0.337, 0.7646, 0.2925], ["O", 0.1954, 0.5285, 0.3677], ["O", 0.9467, 0.9192, 0.5608], ["O", 0.6733, 0.6224, 0.5489], ["O", 0.4829, 0.5869, 0.7162], ["Ga", 0.7541, 0.2253, 0.7969], ["Ga", 0.8702, 0.2347, 0.364], ["Ga", 0.9293, 0.3672, 0.6078], ["Ga", 0.8458, 0.9362, 0.4136], ["O", 0.4351, 0.2615, 0.1052], ["Ga", 0.643, 0.0432, 0.6288], ["O", 0.1445, 0.5508, 0.8743], ["O", 0.0172, 0.925, 0.3543], ["Ga", 0.6959, 0.7212, 0.2839], ["O", 0.692, 0.9494, 0.5053], ["O", 0.5282, 0.9717, 0.7151], ["O", 0.3175, 0.9021, 0.7709], ["Ga", 0.9213, 0.8257, 0.6843], ["Ga", 0.4192, 0.1105, 0.4748], ["O", 0.7621, 0.9478, 0.2753], ["O", 0.6441, 0.4048, 0.1566], ["Ga", 0.4263, 0.2802, 0.9457], ["O", 0.4068, 0.6313, 0.45], ["O", 0.9472, 0.8949, 0.0865]]}, "structure_after_r2scan": {"lattice_angstrom": [[12.066, -0.442, -0.066], [-0.442, 11.333, 0.015], [-0.066, 0.015, 11.295]], "sites_fractional": [["O", 0.3343, 0.113, 0.6019], ["O", 0.8195, 0.6872, 0.2034], ["O", 0.3078, 0.0239, 0.1708], ["O", 0.71, 0.2133, 0.9482], ["O", 0.4074, 0.484, 0.207], ["O", 0.7932, 0.7832, 0.4216], ["O", 0.7904, 0.703, 0.9561], ["Ga", 0.4426, 0.7911, 0.4197], ["Y", 0.0431, 0.1851, 0.8067], ["O", 0.0094, 0.3305, 0.4706], ["O", 0.1041, 0.7613, 0.4927], ["O", 0.7839, 0.3659, 0.361], ["O", 0.198, 0.3037, 0.7667], ["O", 0.4653, 0.964, 0.3962], ["Ga", 0.7144, 0.4676, 0.4559], ["O", 0.3065, 0.8406, 0.5026], ["Ga", 0.6806, 0.7853, 0.5403], ["Ga", 0.0215, 0.0518, 0.4952], ["Y", 0.4523, 0.7516, 0.7364], ["Y", 0.828, 0.4894, 0.2119], ["O", 0.5679, 0.4162, 0.4986], ["Ga", 0.9483, 0.7367, 0.4471], ["Ga", 0.2973, 0.8597, 0.1399], ["Ga", 0.1342, 0.6374, 0.041], ["Ga", 0.0776, 0.5222, 0.3], ["Y", 0.0201, 0.2479, 0.1125], ["Ga", 0.3385, 0.3524, 0.1305], ["O", 0.0843, 0.1472, 0.6179], ["O", 0.1853, 0.5723, 0.1797], ["Ga", 0.6737, 0.3522, 0.0129], ["Ga", 0.2223, 0.1338, 0.2563], ["Ga", 0.8879, 0.7431, 0.0749], ["O", 0.9061, 0.2851, 0.7355], ["O", 0.7368, 0.0862, 0.7253], ["Ga", 0.3208, 0.5827, 0.295], ["Y", 0.7501, 0.0765, 0.0952], ["Ga", 0.5234, 0.5719, 0.5403], ["O", 0.555, 0.1502, 0.537], ["O", 0.0722, 0.3199, 0.9476], ["O", 0.58, 0.8036, 0.3319], ["Ga", 0.6084, 0.9684, 0.3258], ["O", 0.6675, 0.561, 0.3238], ["Ga", 0.9696, 0.9728, 0.9491], ["O", 0.9252, 0.1193, 0.9691], ["O", 0.2006, 0.7904, 0.0089], ["Ga", 0.8329, 0.558, 0.9119], ["O", 0.8574, 0.208, 0.1955], ["O", 0.3278, 0.3875, 0.968], ["O", 0.9258, 0.5587, 0.7873], ["Ga", 0.2183, 0.5089, 0.5626], ["Ga", 0.1948, 0.4026, 0.8953], ["O", 0.5926, 0.6723, 0.1381], ["Ga", 0.0713, 0.5999, 0.7674], ["Ga", 0.3847, 0.0274, 0.7358], ["O", 0.9908, 0.3968, 0.239], ["O", 0.9086, 0.711, 0.6111], ["O", 0.8113, 0.4395, 0.0161], ["O", 0.7281, 0.8169, 0.6991], ["Ga", 0.5563, 0.7956, 0.0391], ["O", 0.278, 0.6359, 0.6501], ["O", 0.5822, 0.0726, 0.1997], ["Ga", 0.7179, 0.8182, 0.8709], ["Ga", 0.5613, 0.5224, 0.1996], ["O", 0.9641, 0.6064, 0.3517], ["O", 0.4265, 0.8571, 0.0617], ["O", 0.7166, 0.5544, 0.796], ["O", 0.5512, 0.391, 0.922], ["Ga", 0.0364, 0.9382, 0.2227], ["Ga", 0.1805, 0.8643, 0.8642], ["O", 0.1067, 0.7621, 0.7511], ["O", 0.8323, 0.4658, 0.569], ["O", 0.1044, 0.9968, 0.8745], ["O", 0.5664, 0.7513, 0.8798], ["O", 0.2112, 0.285, 0.1906], ["Ga", 0.8063, 0.5901, 0.6659], ["O", 0.0813, 0.4929, 0.6428], ["O", 0.1495, 0.1224, 0.4053], ["Ga", 0.5843, 0.4632, 0.7789], ["O", 0.1569, 0.849, 0.2357], ["Ga", 0.3126, 0.2599, 0.6787], ["O", 0.9834, 0.628, 0.0443], ["O", 0.881, 0.8849, 0.8458], ["Ga", 0.2092, 0.7755, 0.6211], ["O", 0.365, 0.1467, 0.8395], ["O", 0.5265, 0.759, 0.5606], ["O", 0.8984, 0.1181, 0.4242], ["Ga", 0.1378, 0.2541, 0.5014], ["O", 0.086, 0.0837, 0.1775], ["Ga", 0.4422, 0.1136, 0.189], ["O", 0.2601, 0.3521, 0.5444], ["O", 0.6669, 0.3342, 0.7155], ["Ga", 0.2075, 0.8011, 0.3781], ["O", 0.3754, 0.1761, 0.3289], ["Ga", 0.5585, 0.2942, 0.6052], ["O", 0.6849, 0.9037, 0.0093], ["O", 0.45, 0.328, 0.7124], ["O", 0.3308, 0.7529, 0.2842], ["O", 0.2019, 0.5385, 0.4008], ["O", 0.9194, 0.953, 0.5734], ["O", 0.6835, 0.6134, 0.552], ["O", 0.4952, 0.5637, 0.7013], ["Ga", 0.7609, 0.2302, 0.7887], ["Ga", 0.893, 0.2636, 0.3495], ["Ga", 0.9514, 0.387, 0.6121], ["Ga", 0.8289, 0.9602, 0.4107], ["O", 0.4372, 0.2401, 0.0846], ["Ga", 0.6296, 0.0331, 0.6265], ["O", 0.1631, 0.5607, 0.8954], ["O", 0.9784, 0.9077, 0.369], ["Ga", 0.6956, 0.7238, 0.2785], ["O", 0.6828, 0.9572, 0.4944], ["O", 0.5098, 0.955, 0.7032], ["O", 0.2989, 0.881, 0.7581], ["Ga", 0.8841, 0.8519, 0.6893], ["Ga", 0.4167, 0.0969, 0.4632], ["O", 0.754, 0.9652, 0.2661], ["O", 0.6419, 0.4008, 0.1593], ["Ga", 0.4301, 0.2759, 0.9177], ["O", 0.426, 0.6117, 0.4215], ["O", 0.9501, 0.8932, 0.0913]]}, "run_times": ["r²SCAN and HSE06 on the channel in our DFT code, 2 runs (3 to 12 atoms): 24 to 45 s each on 16 vCPUs (AMD EPYC, Intel Xeon).", "melt, quench and vibrations of the glass with PET-MAD, 6 runs (120 atoms): 2,027 to 2,249 s each on 4 vCPUs (AMD EPYC).", "r²SCAN relaxation of the glass in our DFT code, 6 runs (120 atoms): 120 to 262 s each on 16 vCPUs (AMD EPYC).", "levels of the glass in our DFT code, once with HSE06 and twice with dielectric-dependent PBE0, 6 runs (120 atoms): 415 to 576 s each on 16 vCPUs (AMD EPYC, Intel Xeon).", "melt and quench of the film with PET-MAD, 16 runs (157 atoms): 1,183 to 3,235 s each on 4 vCPUs (AMD EPYC, Intel Xeon).", "relaxation of the sheet on the film with PET-MAD and D3, 16 runs (193 atoms): 450 to 908 s each on 4 vCPUs (AMD EPYC).", "r²SCAN+rVV10 relaxation of the stack in our DFT code, 16 runs (193 atoms): 82 to 272 s each on 16 vCPUs (AMD EPYC, Intel Xeon)."]}